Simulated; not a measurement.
{"formula": "Mg5In3", "space_group": "Fmmm", "property": "surface energy and work function", "of": {"face": "(1 1 0)", "termination": "Mg5In3, with Mg5In3 at 2.59 Å beneath it as cut"}, "method": {"name": "r²SCAN on a slab", "program": "dft", "known_error": "In our r²SCAN tests, work functions were 0.2 eV too low on average and up to 0.7 (37 faces of 16 crystals), and five elements' mean surface energies within 21% of measurement; compounds' are untested."}, "notes": ["The surface stress is rough: in our test on one face of a metal, it went from 0.8 to 1.9 N/m with the mesh and the thickness.", "The cut breaks 20.1 Mg–In (3.10 to 3.21 Å), 11.5 Mg–Mg (3.16 to 3.20 Å) and 2.9 In–In (3.20 Å) bonds per nm², for the two new faces together.", "The slab is bare and stoichiometric. A learned potential (PET-OMat) chose its cut and starting positions, from which r²SCAN relaxed it. A reconstruction may have been missed, and no other thickness was tried."], "caution": "The crystal's structure or ground state is in some doubt; see the notes after the results.", "structure": {"cell": {"a": 6.392, "b": 8.803, "c": 12.814}, "sites": [["Mg", "4a", 0, 0, 0], ["Mg", "16j", 0.25, 0.25, 0.1255], ["In", "4b", 0, 0, 0.5], ["In", "8i", 0, 0, 0.2416]], "relaxed_in": "r²SCAN", "starting_structure": "a calculated one from the Alexandria database", "slab": {"atoms": 40, "thickness_A": 12.9, "surface_cell": {"a": 5.44, "b": 12.81, "gamma": 90.0}}}, "values": {"surface_energy_J_per_m2": 0.54, "work_function_eV": 3.78, "tensile_surface_stress_averaged_over_directions_N_per_m": 1.3, "outer_atoms_move_out_from_slab_middle_A": {"Mg": 0.01, "In": {"least": -0.05, "greatest": 0.06}}}, "ground_state": {"method": "r²SCAN", "program": "dft", "energy_above_hull_meV_per_atom": 10, "magnetic_order": "none"}, "notes_on_the_results": {"notes": ["The remaining notes are on the crystal's structure and ground state.", "Learned potentials relaxed some other structures of this formula and put them higher, and DFT didn't calculate them, so one may still be lower."]}, "run_times": {"this_property": ["The learned potential PET-OMat, first guess at the structure, which DFT may not use (8 atoms): 12 s on 4 vCPUs (AMD EPYC).", "The learned potential PET-OMat, screening and relaxations of candidate slabs, 3 runs (at most 112 atoms): from 31 s (1 face) to 2.0 min (12 faces) on 16 vCPUs (Intel Xeon), summing to 3.0 min.", "r²SCAN relaxation in a fixed cell, 6 runs (cell with vacuum): from 20 s (16 atoms, 49 k-points, 3 steps) to 1.8 min (48 atoms, 24 k-points, 5 steps) on 16 vCPUs, summing to 5.7 min.", "r²SCAN single point, 11 runs: from 11 s (8 atoms, 1,100 k-points) to 1.9 min (48 atoms, 40 k-points, cell with vacuum) on 16 vCPUs (AMD EPYC), summing to 7.5 min.", "Together these used 4.3 vCPU-hours.", "These runs were for 6 cuts of its faces together."]}}